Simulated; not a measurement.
{"formula": "Sc3Sn5", "space_group": "Fddd", "property": "optical response and colour of a metal", "method": {"name": "r²SCAN", "program": "dft", "known_error": "In our tests on 21 metals, its reflectance near 633 nm missed the measured one by 4 percentage points in the median, but by 19 to 28 in copper, TiN and AuAl₂, and in an earlier test by 38 in VN."}, "notes": ["The spectrum is that of independent particles, without local fields or spin–orbit coupling. The free electrons' damping isn't calculated, but taken as 0.1 eV. The transitions between bands are smeared by 0.1 eV, and their lifetimes, which would smooth peaks and dips, are left out.", "A reflectance is a flat surface's at normal incidence, and the colour is that of its mirror reflection in daylight. They and ε are means over polarisations. The film is free-standing and has that mean ε, and the sunlight is AM1.5G. The sphere is far smaller than the wavelength, and a value for a range is a mean over photon energy. The dip is the lowest clear local minimum from 390 to 750 nm, and its place is only rough.", "The lowest plasmon is taken as the first energy at which ε₁ rises through zero with an ε₂ under 2, or under 5 if that zero is sharp. The strongest peak of energy loss can lie far higher. Over 8 eV ε₁ often grazes zero, so the plasmon can be many eV wide, and another zero could have counted. Its energy hasn't been tested against measurement."], "values": {"unscreened_plasma_energy_of_free_electrons_eV": 2.69, "least_unscreened_plasma_energy_over_polarisations_eV": 2.52, "polarisation_of_plasmon_and_onset": "along a", "lowest_plasmon_eV": 14.18, "interband_onset_eV": null, "reflectance_percent": {"450 nm": 53, "550 nm": 56, "633 nm": 57, "650 nm": 57}, "permittivity_at_633_nm": {"ε1": -1.1, "ε2": 22}, "dip_in_reflectance": {"wavelength_nm": 420, "reflectance_percent": 52}, "interband_ε2": {"0.5 eV": 69, "0.75 eV": 52, "1 eV": 46, "1.25 eV": 40, "1.5 eV": 32, "2 eV": 22, "3 eV": 17, "5 eV": 8.3}, "plasmonic_quality_−ε1/ε2_at_633_nm": 0.05, "colour_CIELAB": {"L*": 79, "a*": 0, "b*": 2, "C*": 2}, "sunlight_absorbed_by_an_opaque_piece_percent": 41, "daylight_through_a_10_nm_film_percent": 21, "width_of_hyperbolic_range_eV": 0.0, "absorption_of_a_small_sphere_in_water_um2_per_um3": {"400 to 700 nm": 13, "700 to 1350 nm": 4.3}, "mean_interband_ε2_from_800_to_2500_nm": 46}, "structure": {"origin_choice": 2, "cell": {"a": 5.905, "b": 15.385, "c": 17.345}, "sites": [["Sc", "8a", 0.125, 0.125, 0.125], ["Sc", "16g", 0.125, 0.125, 0.453], ["Sn", "8b", 0.125, 0.125, 0.625], ["Sn", "32h", 0.0774, 0.0315, 0.2995]], "relaxed_in": "r²SCAN", "starting_structure": "a guess, made by putting other elements into a known structure and scaling its cell"}, "ground_state": {"method": "r²SCAN", "program": "dft", "energy_above_hull_meV_per_atom": 144, "magnetic_order": "none"}, "notes_on_the_results": {"notes": ["The free electrons' plasma energy is 2.69 eV (2.8 along a, 2.7 along b and 2.5 along c). The plasmon is given for light polarised along a, where the crystal conducts best. That polarisation's ε₁ first rises through zero at 1.40 eV, but with an ε₂ of 24 that is too damped to count as a plasmon. The lowest zero that is sharp, or has little loss, is the plasmon at 14.18 eV.", "For light polarised along a, the ε₂ of the transitions between bands is already over 1 at 0.3 eV, the lowest energy that is looked at, so no onset is given. A clear window, in which it stays under 1 just above the plasmon, is looked for only where the plasmon lies under 5 eV.", "At 633 nm, by axis, ε is 4.1 + 22i along a, −11 + 24i along b and 4.0 + 21i along c. Depending on the polarisation, it reflects 52% along a, 67% along b and 51% along c, a contrast of 15 points by the unrounded values.", "The absorption of a small sphere of it in water has no strong, clear peak between 0.5 and 5 eV, but rises to 56 μm² per μm³ by 5 eV. The sphere's plasmon needs ε₁ near −3.5 and a small ε₂.", "From 0.31 eV to 3.23 eV, ε₁ is negative for one polarisation and positive for another. But to count as hyperbolic it has to be larger in size than ε₂ in both, and no such range is 0.05 eV wide. Within that stretch it comes nearest at 1.71 eV, where ε is 4.7 + 22i along a, −16 + 33i along b and 3.4 + 23i along c.", "The remaining notes are on the crystal's structure and ground state.", "The crystal's relaxation began in space group Fdd2 with 16 atoms in the primitive cell, and ended within 0.03 Å of the higher symmetry of space group Fddd."]}, "run_times": {"this_property": ["r²SCAN single point with independent-particle optics (16 atoms, 160 k-points, 80-point k-mesh for the optics, 243 bands, k·p interpolation between the k-points): 71 s on 16 vCPUs (Intel Xeon)."]}}